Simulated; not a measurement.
{"formula": "ZnGa5Al", "space_group": "P4/mmm", "property": "optical response and colour of a metal", "method": {"name": "r²SCAN", "program": "dft", "known_error": "In our tests on 21 metals, its reflectance near 633 nm missed the measured one by 4 percentage points in the median, but by 19 to 28 in copper, TiN and AuAl₂, and in an earlier test by 38 in VN."}, "notes": ["The spectrum is that of independent particles, without local fields or spin–orbit coupling. The free electrons' damping isn't calculated, but taken as 0.1 eV. The transitions between bands are smeared by 0.1 eV, and their lifetimes, which would smooth peaks and dips, are left out.", "A reflectance is a flat surface's at normal incidence, and the colour is that of its mirror reflection in daylight. They and ε are means over polarisations. The film is free-standing and has that mean ε, and the sunlight is AM1.5G. The sphere is far smaller than the wavelength, and a value for a range is a mean over photon energy.", "The lowest plasmon is taken as the first energy at which ε₁ rises through zero with an ε₂ under 2, or under 5 if that zero is sharp. The strongest peak of energy loss can lie far higher. Over 8 eV ε₁ often grazes zero, so the plasmon can be many eV wide, and another zero could have counted. Its energy hasn't been tested against measurement."], "structure": {"cell": {"a": 3.965, "c": 7.849}, "sites": [["Zn", "1a", 0, 0, 0], ["Ga", "1d", 0.5, 0.5, 0.5], ["Ga", "4i", 0, 0.5, 0.2284], ["Al", "1b", 0, 0, 0.5]], "relaxed_in": "r²SCAN", "starting_structure": "a calculated one from the Alexandria database"}, "values": {"unscreened_plasma_energy_of_free_electrons_eV": 9.35, "least_unscreened_plasma_energy_over_polarisations_eV": 8.16, "polarisation_of_plasmon_and_onset": "across c", "lowest_plasmon_eV": 13.82, "interband_onset_eV": null, "reflectance_percent": {"450 nm": 89, "550 nm": 89, "633 nm": 88, "650 nm": 88}, "permittivity_at_633_nm": {"ε1": -58, "ε2": 36}, "interband_ε2": {"0.5 eV": 156, "0.75 eV": 82, "1 eV": 80, "1.25 eV": 62, "1.5 eV": 66, "2 eV": 32, "3 eV": 7.7, "5 eV": 1.5}, "plasmonic_quality_−ε1/ε2_at_633_nm": 1.6, "colour_CIELAB": {"L*": 96, "a*": 0, "b*": 0, "C*": 0}, "sunlight_absorbed_by_an_opaque_piece_percent": 13, "daylight_through_a_10_nm_film_percent": 7, "width_of_hyperbolic_range_eV": 0.0, "absorption_of_a_small_sphere_in_water_um2_per_um3": {"400 to 700 nm": 3.0, "700 to 1350 nm": 1.3}, "mean_interband_ε2_from_800_to_2500_nm": 80}, "ground_state": {"method": "r²SCAN", "program": "dft", "energy_above_hull_meV_per_atom": 118, "magnetic_order": "none"}, "notes_on_the_results": {"notes": ["The free electrons' plasma energy is 9.35 eV (9.9 across c and 8.2 along c). The plasmon is given for light polarised across c, where the crystal conducts best. With the transitions between bands, the lowest plasmon lies at 13.82 eV, where that polarisation's ε₁ rises through zero and ε₂, with the free electrons' part, is 0.16.", "For light polarised across c, the ε₂ of the transitions between bands is already over 1 at 0.3 eV, the lowest energy that is looked at, so no onset is given. A clear window, in which it stays under 1 just above the plasmon, is looked for only where the plasmon lies under 5 eV.", "At 633 nm, depending on the polarisation, it reflects 90% across c and 85% along c, a contrast of 4 points by the unrounded values.", "The absorption of a small sphere of it in water has no strong, clear peak between 0.5 and 5 eV, but rises to 29 μm² per μm³ by 5 eV. The sphere's plasmon needs ε₁ near −3.5 and a small ε₂."]}, "run_times": {"this_property": ["r²SCAN single point with independent-particle optics (7 atoms, 486 k-points, 81 bands, k·p interpolation between the k-points): 77 s on 4 vCPUs (Intel Xeon)."]}}